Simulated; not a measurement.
{"formula": "B2O3", "space_group": "C2/m", "property": "electric field gradients and quadrupole couplings", "method": {"name": "r²SCAN+rVV10", "program": "dft", "known_error": "In our tests on 74 crystals, 83 quadrupole couplings of various elements lay typically 10% from the measured ones, and within 25% four times in five, though small ones can be far off."}, "notes": ["The gradients are for atoms at rest. Vzz is the tensor's principal value of largest size. A coupling is the size of eQVzz/h, for the isotope's tabulated quadrupole moment Q (Stone, IAEA, INDC(NDS)-0833, 2021). A site's number counts its element's sites in the structure's order.", "The remaining notes are on the crystal's structure and ground state.", "The gap in r²SCAN+rVV10 is typically 20 to 30% too narrow, by our tests."], "structure": {"cell": {"a": 10.559, "b": 2.396, "c": 7.39, "beta": 94.79}, "sites": [["B", "4i", 0.1355, 0, 0.3215], ["B", "4i", 0.3367, 0, 0.1619], ["O", "4i", 0.1291, 0, 0.9148], ["O", "4i", 0.2628, 0, 0.3039], ["O", "4i", 0.429, 0, 0.6685]], "relaxed_in": "r²SCAN+rVV10", "starting_structure": "a calculated one from the Alexandria database"}, "values": {"sites": {"B1": {"Vzz_1e21_V_per_m2": 2.77, "asymmetry": 0.19, "Vzz_axis": "at 86° to its shortest bond (to O)", "isotope": "11B", "quadrupole_coupling_size_MHz": 2.72, "highest_NQR_line_MHz": 1.37}, "B2": {"Vzz_1e21_V_per_m2": 2.82, "asymmetry": 0.16, "Vzz_axis": "at 88° to its shortest bond (to O)", "isotope": "11B", "quadrupole_coupling_size_MHz": 2.77, "highest_NQR_line_MHz": 1.39}, "O1": {"Vzz_1e21_V_per_m2": 8.7, "asymmetry": 0.56, "isotope": "17O", "quadrupole_coupling_size_MHz": 5.39, "highest_NQR_line_MHz": 1.53}, "O2": {"Vzz_1e21_V_per_m2": -14.4, "asymmetry": 0.66, "isotope": "17O", "quadrupole_coupling_size_MHz": 8.92, "highest_NQR_line_MHz": 2.5}, "O3": {"Vzz_1e21_V_per_m2": 8.67, "asymmetry": 0.49, "isotope": "17O", "quadrupole_coupling_size_MHz": 5.36, "highest_NQR_line_MHz": 1.54}}}, "ground_state": {"method": "r²SCAN+rVV10", "program": "dft", "energy_above_hull_meV_per_atom": 119, "magnetic_order": "none"}, "notes_on_the_results": {"notes": ["By Löwdin's projections, B1's p orbital along the axis of Vzz holds 0.46 electrons, and the two across it 0.61 each on average; B2's p orbital along the axis of Vzz holds 0.46 electrons, and the two across it 0.61 each on average. These counts move charge from anions to cations, so they compare only between sites with like neighbours, and to about 0.03 electron. In our tests an imbalance of under 0.2 electron followed the gradient poorly.", "The remaining notes are on the crystal's structure and ground state.", "The crystal lies 119 meV per atom above another structure of this formula, a measured one (COD 2105403) in space group Cmc2_1, whose strongest bonds, judged by their lengths, form a three-dimensional network."]}, "run_times": {"this_property": ["r²SCAN+rVV10 single point with electric field gradients (10 atoms, 432 k-points): 12 s on 4 vCPUs (Intel Xeon).", "r²SCAN+rVV10 single point (10 atoms, 432 k-points): 15 s on 4 vCPUs (Intel Xeon).", "Together these used 1.8 vCPU-minutes."]}}